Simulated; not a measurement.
{"formula": "C15H18N2O2", "space_group": "P1", "property": "refractive index and optical absorption", "method": {"name": "r²SCAN+rVV10 by independent particles, moved to HSE06's gap, without excitons, local fields, phonons or spin–orbit coupling", "program": "dft", "known_error": "In our tests on three crystals of molecules or rare-gas atoms the refractive index was 6 to 9% too high, partly because their relaxed cells are denser than the measured ones."}, "notes": ["Local fields, which are strong in a molecule or a molecular ion, would lower the index most along its bonds, and can halve the birefringence, though they hardly changed a carbonate's.", "The onsets rest on HSE06's gap, which is too narrow in such crystals, and leave out excitons, which lower a real edge and so take back much of that error, or reverse it. In our two tests, that gap lay 0.3 and 0.4 eV above the measured edge of absorption.", "The remaining notes are on the crystal's structure and ground state.", "In a crystal of molecules, the gap in r²SCAN+rVV10 was typically 35 to 45% narrower than by G₀W₀ in our tests."], "structure": {"cell": {"a": 6.179, "b": 9.42, "c": 11.984, "alpha": 71.82, "beta": 76.97, "gamma": 79.6}, "sites": [["C", "1a", 0, 0, 0], ["C", "1a", -0.0063, 0.6775, 0.3374], ["C", "1a", -0.0002, 0.7884, 0.2339], ["C", "1a", 0.0609, 0.1346, 0.2952], ["C", "1a", 0.0821, 0.5593, 0.9933], ["C", "1a", 0.1277, 0.6347, 0.8706], ["C", "1a", 0.1581, 0.5543, 0.5183], ["C", "1a", 0.1799, 0.5894, 0.3938], ["C", "1a", 0.2065, 0.9532, 0.0569], ["C", "1a", 0.221, 0.0884, 0.4769], ["C", "1a", 0.2528, 0.3341, 0.1424], ["C", "1a", 0.2603, 0.4595, 0.0487], ["C", "1a", 0.2679, 0.0735, 0.3492], ["C", "1a", 0.3306, 0.4698, 0.5757], ["C", "1a", 0.3765, 0.5317, 0.3295], ["C", "1a", 0.3471, 0.0423, 0.6692], ["C", "1a", 0.4168, 0.024, 0.5437], ["C", "1a", 0.468, 0.2648, 0.1833], ["C", "1a", 0.4976, 0.8596, 0.5481], ["C", "1a", 0.5257, 0.4144, 0.5105], ["C", "1a", 0.546, 0.4438, 0.3877], ["C", "1a", 0.7032, 0.6849, 0.0003], ["C", "1a", 0.7468, 0.7519, 0.8779], ["C", "1a", 0.7565, 0.1619, 0.784], ["C", "1a", 0.7739, 0.4023, 0.8264], ["C", "1a", 0.7748, 0.2329, 0.8789], ["C", "1a", 0.7859, 0.8559, 0.1917], ["C", "1a", 0.8681, 0.5893, 0.0577], ["C", "1a", 0.9609, 0.728, 0.8132], ["C", "1a", 0.984, 0.1687, 0.9344], ["H", "1a", 0.0252, 0.9362, 0.9341], ["H", "1a", 0.0046, 0.596, 0.5691], ["H", "1a", 0.1341, 0.187, 0.8655], ["H", "1a", 0.0743, 0.0304, 0.5255], ["H", "1a", 0.1765, 0.208, 0.4729], ["H", "1a", 0.2951, 0.6167, 0.8205], ["H", "1a", 0.2135, 0.9737, 0.7211], ["H", "1a", 0.3378, 0.8251, 0.2008], ["H", "1a", 0.2865, 0.1594, 0.6666], ["H", "1a", 0.2984, 0.9537, 0.3541], ["H", "1a", 0.312, 0.4459, 0.6718], ["H", "1a", 0.3937, 0.5525, 0.2339], ["H", "1a", 0.3608, 0.7898, 0.5888], ["H", "1a", 0.4294, 0.4861, 0.0093], ["H", "1a", 0.4876, 0.0083, 0.7165], ["H", "1a", 0.5563, 0.0901, 0.4974], ["H", "1a", 0.5657, 0.8441, 0.4598], ["H", "1a", 0.5391, 0.7077, 0.0514], ["H", "1a", 0.6148, 0.1033, 0.3039], ["H", "1a", 0.6294, 0.8158, 0.6018], ["H", "1a", 0.597, 0.2043, 0.7538], ["H", "1a", 0.6146, 0.8235, 0.834], ["H", "1a", 0.6268, 0.2138, 0.9494], ["H", "1a", 0.6274, 0.4525, 0.7844], ["H", "1a", 0.6597, 0.3469, 0.5553], ["H", "1a", 0.6948, 0.3969, 0.3372], ["H", "1a", 0.6496, -0.0078, 0.0554], ["H", "1a", 0.7631, 0.0397, 0.8174], ["H", "1a", 0.7732, 0.4555, 0.8951], ["H", "1a", 0.8261, 0.6554, 0.3847], ["H", "1a", 0.8318, 0.54, 0.1534], ["H", "1a", 0.8914, 0.1892, 0.7068], ["H", "1a", 0.9226, 0.4284, 0.7577], ["H", "1a", 0.915, 0.2945, 0.1702], ["H", "1a", 0.9899, 0.2298, 0.9974], ["H", "1a", 0.9972, 0.7821, 0.7179], ["O", "1a", 0.3819, 0.0064, 0.004], ["O", "1a", 0.6043, 0.8155, 0.2519], ["O", "1a", 0.644, 0.3206, 0.1317], ["O", "1a", 0.8922, 0.0699, 0.3386], ["N", "1a", 0.0636, 0.262, 0.2025], ["N", "1a", 0.1935, 0.8496, 0.1653], ["N", "1a", 0.4631, 0.1432, 0.2775], ["N", "1a", 0.7978, 0.9618, 0.0864]], "relaxed_in": "r²SCAN+rVV10", "starting_structure": "a measured one from the Crystallography Open Database"}, "values": {"refractive_index_at_long_wavelengths": 1.77, "electronic_permittivity": 3.14, "refractive_index_at_589_nm": 1.84, "refractive_index_at_589_nm_by_polarisation": {"at 28° from b": 1.58, "at 26° from a": 1.81, "at 48° from c": 2.09}, "birefringence_at_long_wavelengths": 0.396, "birefringence_at_589_nm": 0.505, "abbe_number": 13, "onset_of_direct_absorption_at_1_per_μm_eV": 3.61, "onset_above_band_gap_eV": 0.01, "onset_of_direct_absorption_at_10_per_μm_eV": 3.62, "direct_absorption_at_589_nm_per_μm": 0, "efficiency_of_an_ideal_solar_cell_0.5_μm_thick_by_direct_absorption_percent": 0.9}, "ground_state": {"method": "r²SCAN+rVV10", "program": "dft", "energy_above_hull_meV_per_atom": 137, "magnetic_order": "none"}, "notes_on_the_results": {"notes": ["Every transition is moved up by 0.74 eV, which makes the least direct gap 3.61 eV, as in HSE06. That is also its band gap, to within 0.02 eV.", "The transition across r²SCAN+rVV10's least direct gap, at Γ, is allowed: its Kane energy 2|p|²/m is 1.19 eV, as a mean over polarisations.", "Some polarisation reaches 1 per μm at 3.61 eV, and at 3.78 eV all of them do, a spread of 0.17 eV. The first polarisation lies at 56° from b and the last at 49° from c, 89° apart.", "Up to 11 eV, the mean ε₂, smoothed by 0.1 eV, has peaks of 4.4 at 3.9 eV, 1.5 at 5.3 eV, 2.3 at 6.6 eV and 0.85 at 7.9 eV.", "The remaining notes are on the crystal's structure and ground state.", "Its volume ends 8% smaller than in the measured structure from which it began. The calculation leaves out thermal and zero-point expansion."]}, "run_times": {"this_property": ["HSE06 single point with band energies (74 atoms, 16 k-points, bands at 5 k-points): 41 s on 32 vCPUs (AMD EPYC).", "r²SCAN+rVV10 single point with independent-particle optics (74 atoms, 30 k-points, 265 bands, k·p interpolation between the k-points): 82 s on 16 vCPUs (AMD EPYC).", "r²SCAN+rVV10 single point with independent-particle optics (74 atoms, 30 k-points, 1 k-point for the optics, 100 empty bands): 60 s on 16 vCPUs (AMD EPYC).", "Together these used 60 vCPU-minutes."]}}